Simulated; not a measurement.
{"formula": "C16H22O14P4Pr2", "space_group": "P-1", "property": "band gap", "method": {"name": "HSE06, without phonons or spin–orbit coupling", "program": "our DFT code"}, "notes": ["Real 4f levels can lie within the gap, and absorb light below it.", "The remaining notes are on the crystal's structure and ground state.", "Pr is calculated as trivalent, with its 4f electrons held in the core, so their moment and levels are left out. Its PAW file is pslibrary's, regenerated with an added f projector that was set by agreement with VASP.", "Pr's filled 4f level can really lie above the anions' bands, and narrow the gap greatly. Pr₂O₃'s measured optical gap is 3.9 eV (quoted by Boust et al., arXiv:2110.00400), while in our test HSE06 gave 5.3 with Pr's 4f shell frozen."], "structure": {"cell": {"a": 5.63, "b": 9.496, "c": 11.559, "alpha": 73.36, "beta": 80.06, "gamma": 77.74}, "sites": [["Pr", "2i", 0.1531, 0.1808, 0.4865], ["H", "2i", 0.1021, 0.6845, 0.1999], ["H", "2i", 0.1613, 0.7194, 0.8542], ["H", "2i", 0.1947, 0.2326, 0.838], ["H", "2i", 0.2165, 0.0363, 0.1557], ["H", "2i", 0.3338, 0.4735, 0.1227], ["H", "2i", 0.3307, 0.6943, 0.3663], ["H", "2i", 0.3502, 0.858, 0.3613], ["H", "2i", 0.3941, 0.338, 0.9625], ["H", "2i", 0.4316, 0.8862, 0.016], ["H", "2i", 0.439, 0.7611, 0.8718], ["H", "2i", 0.4783, 0.5679, 0.6705], ["C", "2i", 0.0331, 0.4209, 0.9109], ["C", "2i", 0.0705, 0.3394, 0.8145], ["C", "2i", 0.12, 0.0213, 0.0876], ["C", "2i", 0.1254, 0.9137, 0.9192], ["C", "2i", 0.1875, 0.485, 0.0687], ["C", "2i", 0.22, 0.408, 0.9801], ["C", "2i", 0.2415, 0.9366, 0.0081], ["C", "2i", 0.2595, 0.812, 0.8418], ["P", "2i", 0.1934, 0.4457, 0.6695], ["P", "2i", 0.3251, 0.874, 0.6784], ["O", "2i", 0.041, 0.5993, 0.6394], ["O", "2i", 0.0861, 0.9241, 0.6183], ["O", "2i", 0.2225, 0.3522, 0.5809], ["O", "2i", 0.234, 0.7905, 0.3731], ["O", "2i", 0.4673, 0.0054, 0.6325], ["O", "2i", 0.4612, 0.4602, 0.687], ["O", "2i", 0.4896, 0.7384, 0.6435]], "relaxed_in": "r²SCAN+rVV10", "starting_structure": "a measured one from the Crystallography Open Database"}, "values": {"band_gap_eV": 4.7, "gap_type": "direct", "valence_top_at": "Γ", "conduction_bottom_at": "Γ", "least_direct_gap_eV": 4.7}, "ground_state": {"method": "r²SCAN+rVV10", "program": "our DFT code", "energy_above_hull_meV_per_atom": 95, "band_gap_eV": 3.92, "magnetic_order_without_4f_moments": "none"}, "notes_on_the_results": {"on_the_method": {"known_error": "In our tests on crystals other than halides to which it gave 4 to 6 eV, HSE06 missed 14 measured band gaps by 0.4 eV on average, nearly always too narrow, and 28 edges of absorption by as much, either way."}}, "run_times": {"this_property": ["Our DFT code, HSE06 single point with band energies (58 atoms, 12 k-points, bands at 5 k-points): 4.1 min on 32 vCPUs (AMD EPYC)."]}}